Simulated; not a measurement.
{"formula": "Sr2IrTaO6", "space_group": "C2/m", "property": "orbital make-up of the electronic states", "method": {"name": "r²SCAN, with Löwdin's projections of the states", "program": "our DFT code", "known_error": "In our tests on 61 crystals, our DFT code and VASP agreed within 0.05 eV on a centre and 1 point on a share nine times in ten, but another choice of orbitals often changes a share by 10 to 60% of itself, and typically moves a centre by 0.1 eV, or by 0.3 for an early metal's d and 0.7 for a metal's p."}, "notes": ["Our DFT code projects the states on free atoms' orbitals, made orthogonal by Löwdin's method, and our own script averages over energy, so counts and shares are approximate.", "A shell's centre is the mean energy of the middle 80% of its filled states, over all its element's atoms, and its marks are the means around their 10% and 90% points. Its count includes its share of the bonds, so a formally empty shell has one too.", "What a shell has below the lowest energy that is counted, as in the 2s bands of N, O and F, is left out, so its count can be short.", "Energies are from the valence-band top, and states are counted down to −12 eV. A shell may have gaps between its marks, so its centre is a mean and needn't be a level. Weight in a distant band can pull a mark far out, and the centre too.", "The shares of the highest filled and the lowest empty state are means over any states that are degenerate with them. Those within 0.3 eV can differ, since a flatter band nearby can outweigh that state.", "The rest of the states lies in shells that aren't named, such as most elements' outer s, or in no orbital, as between the atoms. Most metals' empty p shells aren't projected on, so their neighbours' counts and shares take in part of that weight.", "The empty d shell of Sr is projected on for the shares, and not for the counts.", "The d shell of Sr is wide enough to take in part of the neighbours' states, so its weight in the filled states can be too high.", "These states are calculated without spin–orbit coupling, which would split Ir 5d and Ta 5d.", "The remaining notes are on the crystal's structure and ground state.", "In our tests on compounds of Rh, Ir, Pd, Pt or Au with oxygen or a halogen, the gap in r²SCAN was typically 30 to 50% narrower than HSE06's, which may itself be too wide.", "With spin–orbit coupling a gap in r²SCAN is usually too narrow, so it needn't be nearer the real one than the gap without."], "values": {"filled_shells": {"Ir 5d": {"electrons_per_atom": 7.0, "centre_eV": -2.83, "lower_mark_eV": -6.9, "upper_mark_eV": -0.2}, "Ta 5d": {"electrons_per_atom": 2.5, "centre_eV": -5.76, "lower_mark_eV": -7.4, "upper_mark_eV": -2.4}, "O 2p": {"electrons_per_atom": 5.1, "centre_eV": -4.57, "lower_mark_eV": -7.0, "upper_mark_eV": -2.3}}, "shares_within_0.3_eV_of_the_valence_band_top_percent": {"Ir 5d": 61, "O 2p": 36, "Sr 4d": 1, "Ta 5d": 1, "the rest": 1}, "shares_within_0.3_eV_of_the_conduction_band_bottom_percent": {"Ir 5d": 50, "Ta 5d": 25, "O 2p": 12, "Sr 4d": 1, "the rest": 12}, "shares_of_the_highest_filled_state_percent": {"Ir 5d": 60, "O 2p": 38, "Sr 4d": 1, "the rest": 1}, "shares_of_the_lowest_empty_state_percent": {"Ir 5d": 53, "Ta 5d": 24, "O 2p": 9, "Sr 4d": 2, "the rest": 13}}, "structure": {"cell": {"a": 9.76, "b": 5.602, "c": 5.682, "beta": 125.62}, "sites": [["Sr", "4i", 0.2514, 0, 0.7546], ["Ir", "2a", 0, 0, 0], ["Ta", "2d", 0, 0.5, 0.5], ["O", "4i", 0.2545, 0, 0.3111], ["O", "8j", 0.0298, 0.2529, 0.7742]], "relaxed_in": "r²SCAN", "starting_structure": "a calculated one, made by putting other elements into a structure from the Materials Project or the Crystallography Open Database and relaxing it with the learned potential PET-OMat"}, "ground_state": {"method": "r²SCAN", "program": "our DFT code", "energy_above_hull_meV_per_atom": 11, "magnetic_order": "none"}, "run_times": {"this_property": ["Our DFT code, r²SCAN single point with density of states, 2 runs (10 atoms, 6×6×6 k-mesh, 12×12×12 k-mesh for the density of states): 21 to 24 s each on 16 vCPUs (AMD EPYC).", "Of these, the runs added for the analysis of the shells (methods run: r²SCAN) used 5.6 vCPU-minutes.", "Of these, the runs added for the analysis of the band edges (methods run: r²SCAN) used 6.4 vCPU-minutes.", "A calculation may also rest on runs that weren't added for it."]}}